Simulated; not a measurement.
{"formula": "Ti2Ni2GaSb", "space_group": "I-42d", "property": "doping limits", "method": {"name": "r²SCAN supercells of the charged native defects, at one k-point, corrected for their size, and set against HSE06's band edges", "program": "VASP 6.6.1, with our DFT code for the band edges and the permittivity, and pydefect 0.10.1 for the correction", "known_error": "Where two crystals' limits differed by 0.75 eV or more, the one with the lower value had reached the higher measured carrier density in 26 of 26 p-type pairs, mostly against three oxides, and 36 of 47 n-type ones, and in wide gaps the limits can be too hopeful by 0.7 eV or more."}, "notes": ["A limit is the Fermi level at which the first of these native defects costs nothing, and says nothing of whether a dopant dissolves or is shallow.", "The remaining notes are on the crystal's structure and ground state.", "In an intermetallic compound, boride, carbide or silicide of a transition metal, the gap in r²SCAN can be too wide as well as too narrow."], "values": {"host_band_gap_eV": 0.71, "p_type_limit_above_valence_band_eV": 0.46, "n_type_limit_below_conduction_band_eV": -0.43, "growth_for_these_limits": "the best for each doping"}, "structure": {"cell": {"a": 5.783, "c": 11.537}, "sites": [["Ti", "8c", 0, 0, 0.2422], ["Ni", "8d", 0.2453, 0.25, 0.125], ["Ga", "4a", 0, 0, 0], ["Sb", "4b", 0, 0, 0.5]], "relaxed_in": "r²SCAN", "starting_structure": "a calculated one from the Open Quantum Materials Database"}, "ground_state": {"method": "r²SCAN", "program": "our DFT code", "energy_above_hull_meV_per_atom": 0, "magnetic_order": "none"}, "notes_on_the_results": {"notes": ["The limits are from vacancies of Ti, Ni, Ga and Sb; interstitial Ti, Ni, Ga and Sb; the antisites Ti on Ni, Ti on Ga, Ti on Sb, Ni on Ti, Ni on Ga, Ni on Sb, Ga on Ti, Ga on Ni, Ga on Sb, Sb on Ti, Sb on Ni and Sb on Ga. Net charges are in brackets, with any spin. The elements' usual charges are no guide here, so each is taken with its electrons paired at growing charges of both signs, up to one that is too great for it, and beyond 4 only as far as its ions' full charges lead. Unpaired electrons are tried where one of those states has a level for them. A listed state needn't be the defect's stable one anywhere in the gap, and at a high charge may include carriers that the host traps beside it. High spins are tried on an added Ni atom, but seldom on those around a defect. A defect that rebuilds its bonds in a way that wasn't calculated may cost less, which would make a limit too hopeful. The supercell has 60 atoms, and its images lie 10.8 Å apart. There, at one mean-value k-point, away from Γ, VASP relaxed 292 defect structures with PBEsol, and then, with r²SCAN, each defect's best at each charge that it held. A relaxation stops, often at its first step in the second functional, once it is predicted to gain under 4 meV more in the first or 8 meV in the second, and that gain is counted. One that runs out of steps may have up to 50 meV left. The size correction (after Kumagai and Oba) uses a static permittivity of 28 to 29 by axis.", "Aligned by the mean electrostatic potential, HSE06's valence-band top lies 0.16 eV below r²SCAN's, and its conduction-band bottom 0.06 eV below r²SCAN's, whose gap is 0.61 eV with the supercell's settings. These values leave out spin–orbit coupling, which hardly changes the ground state's gap. The chemical potentials are bounded by the crystal's competing phases, calculated in our DFT code with r²SCAN at 0 K. Any lower form of its own formula is ignored.", "p-type limit: 0.46 eV, counted from the valence-band top into the gap. With the Fermi level there, Sb on Ga (2+) costs nothing. This is in the growth that favours p-type doping most, with chemical potentials, counted from the elements at 0 K, of −0.25 eV for Ti, −0.55 eV for Ni, −0.94 eV for Ga and −1.36 eV for Sb, in equilibrium with solid TiNiGa from the Materials Project, solid Ti₅GaSb₂ from OQMD and solid TiNi from the Materials Project.", "In that growth, with the Fermi level at the valence-band top, the formation energies, in the order in which the donors would pin it, are −0.92 eV for Sb on Ga (2+), −0.16 eV for interstitial Ti (4+), −0.11 eV for interstitial Ti (3+, spin 1/2), 0.13 eV for interstitial Ti (2+, spin 1), 0.14 eV for interstitial Ni (2+, spin 1), 0.42 eV for interstitial Ni (3+, spin 1/2), 0.85 eV for interstitial Ni (4+, spin 1), 1.14 eV for interstitial Ga (3+), 1.20 eV for Ga on Ni (3+), 1.65 eV for the Ni vacancy (4+), 1.40 eV for the Ni vacancy (3+, spin 1/2), 0.48 eV for interstitial Ni (+, spin 1/2), 1.44 eV for Ti on Ga (3+, spin 1), 1.21 eV for Ti on Ga (2+, spin 1/2), 3.19 eV for Ti on Ni (5+, spin 1/2), 1.94 eV for Ni on Ga (3+), 1.30 eV for the Ni vacancy (2+, spin 1), 2.61 eV for Ti on Ni (4+, spin 1), 3.28 eV for Ti on Sb (5+), 2.78 eV for Ti on Sb (4+, spin 1/2), 3.59 eV for Ni on Ti (5+, spin 1/2), 3.15 eV for Sb on Ni (4+, spin 1/2), 3.18 eV for Ni on Ti (4+), 2.40 eV for Ti on Sb (3+, spin 1), 1.61 eV for Ga on Ni (2+, spin 1/2), 3.36 eV for Ga on Ti (4+, spin 3/2), 2.61 eV for Ti on Ni (3+, spin 1/2), 1.79 eV for Ti on Sb (2+, spin 3/2), 2.76 eV for the Ga vacancy (3+), 2.77 eV for Ni on Ti (3+, spin 1/2), 3.83 eV for Sb on Ti (4+, spin 1/2), 1.96 eV for Ni on Ga (2+, spin 1/2), 4.00 eV for interstitial Sb (4+, spin 1/2), 3.12 eV for Ga on Ti (3+, spin 1), 4.22 eV for the Ti vacancy (4+), 1.09 eV for Ti on Ga (+), 3.36 eV for Sb on Ni (3+), 3.49 eV for Sb on Ti (3+, spin 1), 3.69 eV for the Ti vacancy (3+, spin 1/2), 1.37 eV for the Ni vacancy (+, spin 1/2), 4.14 eV for interstitial Sb (3+), 2.81 eV for Ti on Ni (2+), 2.90 eV for Ni on Ti (2+), 2.93 eV for Ga on Ti (2+, spin 1/2), 2.96 eV for the Ga vacancy (2+, spin 1/2), 3.28 eV for Sb on Ti (2+, spin 1/2), 3.31 eV for the Ti vacancy (2+), 3.79 eV for Sb on Ni (2+, spin 1/2), 2.06 eV for Ni on Ga (+, spin 1), 2.13 eV for Ti on Sb (+, spin 1), 2.22 eV for Ga on Ni (+), 4.60 eV for interstitial Sb (2+, spin 1/2), 2.48 eV for Ni on Sb (+), 2.86 eV for Ga on Ti (+, spin 1), 3.17 eV for Ni on Ti (+, spin 3/2), 3.18 eV for Sb on Ti (+), 3.18 eV for the Sb vacancy (+), 3.25 eV for the Ga vacancy (+, spin 1), 3.72 eV for the Ti vacancy (+, spin 1/2), 4.39 eV for Sb on Ni (+) and 5.19 eV for interstitial Sb (+). Where a defect costs more at a greater charge, by these energies it never takes that charge with the Fermi level in the gap. Sb on Ga (2+) has 4 Ni at 2.51 Å and 6 Ti at 2.87 to 2.99 Å, where Ga had 4 Ni at 2.49 Å and 6 Ti at 2.79 to 2.89 Å.", "n-type limit: −0.43 eV, counted from the conduction-band bottom into the gap, and so inside the band. Only with the Fermi level there would Ga on Sb (2−) cost nothing. This is in the growth that favours n-type doping most, with chemical potentials, counted from the elements at 0 K, of −0.36 eV for Ti, −0.50 eV for Ni, −1.23 eV for Ga and −0.96 eV for Sb, in equilibrium with solid Ti₅GaSb₂ from OQMD, solid Ti₃Ni₄Sb₄ from OQMD and solid TiNi₃ from the Materials Project. The limit depends on how stable solid Ti₅GaSb₂ and solid Ti₃Ni₄Sb₄ really are, for which only a predicted structure was used.", "In that growth, with the Fermi level at the conduction-band bottom, the formation energies, in the order in which the acceptors would pin it, are 0.86 eV for Ga on Sb (2−), 2.05 eV for Ni on Ga (3−), 3.20 eV for Ni on Sb (4−, spin 1/2), 3.22 eV for the Ti vacancy (4−), 1.83 eV for Ni on Ga (2−, spin 1/2), 2.84 eV for Ni on Sb (3−, spin 1), 3.85 eV for Ni on Ti (4−), 3.18 eV for the Ti vacancy (3−, spin 1/2), 3.45 eV for Ni on Ti (3−, spin 1/2), 3.58 eV for the Ga vacancy (3−), 3.92 eV for Ti on Ni (3−, spin 3/2), 5.24 eV for Ti on Ni (4−), 2.69 eV for Ni on Sb (2−, spin 3/2), 4.25 eV for the Sb vacancy (3−, spin 1), 3.28 eV for the Ti vacancy (2−, spin 1), 3.29 eV for Ni on Ti (2−, spin 1), 3.45 eV for the Ga vacancy (2−, spin 1/2), 1.76 eV for Ni on Ga (−, spin 1), 3.94 eV for the Sb vacancy (2−, spin 3/2), 4.26 eV for Ti on Ni (2−), 2.33 eV for Ti on Sb (−), 2.55 eV for Ga on Ti (−), 2.84 eV for Ni on Sb (−, spin 1), 3.18 eV for Sb on Ti (−), 3.38 eV for the Ga vacancy (−, spin 1), 3.42 eV for Ni on Ti (−, spin 1/2), 3.45 eV for the Ti vacancy (−, spin 3/2), 3.90 eV for Ti on Ni (−, spin 1/2) and 3.93 eV for the Sb vacancy (−, spin 1). Where a defect costs more at a greater charge, by these energies it never takes that charge with the Fermi level in the gap. Ga on Sb (2−) has 4 Ni at 2.49 Å and 6 Ti at 2.80 to 2.89 Å, where Sb had 4 Ni at 2.52 Å and 6 Ti at 2.89 to 2.97 Å.", "The Sb vacancy (3+), the Sb vacancy (2+), Ti on Ga (4+), Ti on Sb (7+), Ti on Sb (6+), Ni on Sb (3+), Ni on Sb (2+), Ga on Sb (2+), Ga on Sb (+), Sb on Ga (4+) and Sb on Ga (3+) are left out, since each doesn't hold that charge here, and takes electrons from the valence band or from distant atoms. Interstitial Ti (+), interstitial Ga (+), the Ni vacancy (2−), the Ni vacancy (−), interstitial Ti (2−), interstitial Ti (−), interstitial Ni (2−), interstitial Ni (−), interstitial Ga (−), interstitial Sb (−), Ti on Ga (−), Ti on Sb (3−), Ti on Sb (2−), Ga on Ti (3−), Ga on Ti (2−), Ga on Ni (−), Ga on Sb (4−), Ga on Sb (3−), Sb on Ti (3−), Sb on Ti (2−), Sb on Ni (−), Sb on Ga (2−) and Sb on Ga (−) are left out, since each doesn't hold that charge here, and gives electrons to the conduction band or to distant atoms. Whether a defect holds a charge was tested only in PBEsol or r²SCAN, so a state that is left out might be held with the Fermi level between r²SCAN's band edge and HSE06's. A hole or an electron in a wide orbital that is made of a band's own states is taken to move with that band's edge from r²SCAN to HSE06. The formation energies above include that change, which is 0.65 eV for the Ti vacancy (4+), 0.32 eV for the Ti vacancy (3+, spin 1/2), 0.16 eV for the Ti vacancy (+, spin 1/2), 0.32 eV for interstitial Ni (4+, spin 1), 0.16 eV for interstitial Ni (3+, spin 1/2), −0.24 eV for interstitial Sb (+), −0.12 eV for interstitial Sb (3+), −0.18 eV for interstitial Sb (2+, spin 1/2), −0.06 eV for interstitial Sb (4+, spin 1/2), 0.32 eV for Ti on Ni (5+, spin 1/2), 0.32 eV for Ti on Ga (3+, spin 1), 0.16 eV for Ti on Ga (2+, spin 1/2), 0.32 eV for Ti on Sb (+, spin 1), 0.65 eV for Ti on Sb (3+, spin 1), 0.97 eV for Ti on Sb (5+), 0.16 eV for Ti on Sb (2+, spin 3/2), 0.81 eV for Ti on Sb (4+, spin 1/2), 0.32 eV for Ni on Ti (4+), 0.48 eV for Ni on Ti (5+, spin 1/2), 0.32 eV for Ga on Ti (+, spin 1), 0.65 eV for Ga on Ti (3+, spin 1), 0.48 eV for Ga on Ti (2+, spin 1/2), 0.65 eV for Ga on Ti (4+, spin 3/2), −0.12 eV for Ga on Ni (+), −0.06 eV for Ga on Ni (2+, spin 1/2), 0.32 eV for Sb on Ti (3+, spin 1), 0.16 eV for Sb on Ti (2+, spin 1/2), 0.48 eV for Sb on Ti (4+, spin 1/2), −0.12 eV for Sb on Ni (+), −0.06 eV for Sb on Ni (2+, spin 1/2), −0.12 eV for the Ga vacancy (3−), −0.06 eV for the Ga vacancy (2−, spin 1/2), −0.06 eV for the Sb vacancy (−, spin 1), −0.12 eV for the Sb vacancy (3−, spin 1), −0.12 eV for the Sb vacancy (2−, spin 3/2), −0.12 eV for Ti on Ni (2−), −0.12 eV for Ti on Ni (4−), −0.12 eV for Ti on Ni (−, spin 1/2), −0.18 eV for Ti on Ni (3−, spin 3/2) and −0.12 eV for Sb on Ti (−)."]}, "run_times": {"this_property": ["Our DFT code, r²SCAN single point (12 atoms, 75 k-points): 10 s on 4 vCPUs (AMD EPYC).", "Our DFT code, HSE06 single point with band energies (12 atoms, 75 k-points, bands at 2 k-points): 1.9 min on 16 vCPUs (AMD EPYC).", "Our DFT code, r²SCAN single point with band energies (12 atoms, 5×5×5 k-mesh, bands at 4 k-points): 13 s on 4 vCPUs (AMD EPYC).", "Our DFT code, r²SCAN DFPT Γ-point phonons, permittivity and Born charges with their ground state (12 atoms, 200 k-points, further k-points of its own for the field's response): 89 s on 16 vCPUs (AMD EPYC).", "pydefect, finite-size charge corrections, 429 runs: 2 to 4 s each on 4 vCPUs, summing to 16 min.", "Its runs, timed or not, include those on the perfect crystal, and any on an element, but not those behind its hull of competing phases."]}}